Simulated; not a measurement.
{"subject": "Diffusion of Ta in place of Co, with one Co vacancy, along the Σ5 (310)[001] symmetric tilt boundary of CoSi2 (fluorite)", "series": ["Vacancies, alone or with a guest, diffusing along the Σ5 (310)[001] symmetric tilt boundary of CoSi2 (fluorite), in which the moving element changes", "Diffusion of Ta in place of Co, with one Co vacancy, along grain boundaries of CoSi2 (fluorite), in which the boundary changes"], "method": "Plane-wave PAW r²SCAN, at a cutoff of 510 eV, with no spin–orbit coupling, zero-point energy, tunnelling or entropy. The periodic cell has 174 sites and one defect, 8.4 Å from its images. Its size is fixed, as are the atoms at its second boundary, 12.4 Å away. The perfect crystal's cell has 96 sites, and meshes that are about as dense. The perfect crystal's lowest form was also relaxed in r²SCAN in a cell of 324 sites. That changes its lowest energy by -0.18 eV in r²SCAN, and the segregation energies count from there. PBEsol and RPBE take r²SCAN's change. The perfect crystal's barriers are still the smaller cell's. A learned potential proposed the defect's forms and the hops between them, some of several atoms at once, within about 4.5 Å of the boundary. An optimiser of ours then relaxed on r²SCAN's forces the forms that might be lowest, and the forms and saddles of the lowest routes, aiming at 0.03 eV/Å, on 4 k-points and with a Gaussian smearing of 0.25 eV. Those runs had no spin. It passed by those of the host's hops that the potential, corrected by the case's DFT results, put about 0.3 eV or more under their route's top. For some lesser hop it found only a path that stays under the route's top, and no saddle. Hops in which atoms pass from site to site in a ring round the cell, or that take an antisite about half its width from the rest of the defect, were left out. Each relaxed hop was traced from end to end, in steps that move no atom by more than about 1 Å, so a short one may have no points but its ends and its top. No frequencies were calculated. Each energy is a single point on 26 k-points, with a search for lower electronic states, extrapolated from a smearing of 0.15 eV. There the program solves a few k-points and interpolates to the rest, and the search's trials take a coarser mesh. The other methods are such single points on r²SCAN's deciding structures, on 26 k-points, scaled to their own volume of CoSi2: PBEsol (390 eV, lengths × 0.9993) and RPBE (390 eV, lengths × 1.0144). Lengths, charges and moments are r²SCAN's. A route is a chain of hops that carries Ta on without end, at least partly along the named direction, and its migration barrier is its highest point over that defect's lowest form. A guest and its vacancy or extra atom travel together, within about half the cell's width, so routes on which they part are left out. Of the host's atoms only Co was sent from site to site, so forms and routes with antisites weren't sought, though any that turned up count. They could raise or lower the barrier. Each migration barrier counts from the lowest state in its own cell, so where the boundary binds the mover it can have a higher one than the crystal and still carry more.", "known_errors": "In random cases without a gap, a second search, twice as hard and on another potential, changed the easiest direction's value by 0.03 eV on average (2% of the mean value), and by over 0.1 eV in 4 of 32, and the other direction's by 0.02 eV on average (1% of the mean value), and by over 0.1 eV in 3 of 32. In tests, mostly of metals' grain boundaries, a new search in a cell of about twice the area changed the easiest direction's value by 0.15 eV on average (8% of the mean value), and by over 0.1 eV in 7 of 12, and the other direction's by 0.13 eV on average (6% of the mean value), and by over 0.1 eV in 3 of 11. One ordered boundary or interface at 0 K isn't a real one, which is more disordered and has many routes. ", "lab_check": "Too few measurements could be compared to pass or fail our migration barriers in conducting compounds. The mean error of r²SCAN was 1.56 eV for 3 loosely measured activation energies of guests in films of TiN (205% of their size, with all of ours too high). Such measurements disagree widely, and a film may have open gaps between its grains.", "clean_boundary": {"method": "r²SCAN", "crystal": "fluorite", "sigma": 5, "disorientation_deg": 36.87, "energy_J_m2": 1.29, "excess_volume_A": 0.22, "roomiest_hole_radius_A": 2.49, "roomiest_hole_radius_in_the_bulk_A": 2.3, "repeat_in_coincidence_cells": 2, "found_by": "A search of 6,984 trials on interatomic potentials, ranked by the learned PET-MAD, varied the grains' slide, the boundary's number of atoms and its repeat, at the crystal's composition. r²SCAN relaxed the lowest candidates, and this is the lowest of those that ended soundly, or the simplest that ties with it. Another form lies within 3% of its energy."}, "doubts": ["At the boundary a lone Co vacancy's lowest form has antisites in r²SCAN. Those weren't sought systematically beside the guest, so the pair may be only metastable, and its values don't compare with that vacancy's.", "Some of these results are doubtful; see the notes after them."], "in_the_perfect_crystal": [{"defect": "Ta in place of Co, with one Co vacancy", "searched": {"PET-MAD": {"starts": 108, "forms": 34, "paths": 390}, "r²SCAN": {"forms": 8, "paths": 6, "further_tops_looked_at": 5}}, "forms": [{"form": "A", "Ta": {"neighbours_A": {"Si": [2.47, 2.48, 2.5, 2.5, 2.52, 2.52, 2.55, 2.66], "Co": [2.59, 2.59, 2.66, 2.67, 2.68]}, "next_atom_beyond_those_A": 4.25, "Voronoi_volume_A3": 11.8, "from_the_nearest_Co_site_A": 2.61, "Bader_charge_e": 0.99}, "emptiest_Co_site_before_it_was_emptied": {"neighbours_A": {"Si": [2.3, 2.3, 2.3, 2.3, 2.3, 2.3, 2.3, 2.3]}, "next_atom_beyond_those_A": 3.76, "Voronoi_volume_A3": 10.6}, "nearest_atom_to_that_site_now_A": 1.87, "Ta_to_that_A": 4.53, "over_the_lowest_form_eV": {"r²SCAN": 0.0}}, {"form": "B", "Ta": {"neighbours_A": {"Si": [2.48, 2.48, 2.48, 2.48, 2.5, 2.5, 2.52, 2.52], "Co": [2.63, 2.65, 2.66, 2.67, 2.67]}, "next_atom_beyond_those_A": 4.38, "Voronoi_volume_A3": 11.6, "from_the_nearest_Co_site_A": 2.64, "Bader_charge_e": 0.93}, "emptiest_Co_site_before_it_was_emptied": {"neighbours_A": {"Si": [2.3, 2.3, 2.3, 2.3, 2.3, 2.3, 2.3, 2.3]}, "next_atom_beyond_those_A": 3.76, "Voronoi_volume_A3": 10.6}, "nearest_atom_to_that_site_now_A": 2.2, "Ta_to_that_A": 5.93, "over_the_lowest_form_eV": {"r²SCAN": 0.43}}, {"form": "C", "Ta": {"neighbours_A": {"Si": [2.44, 2.44, 2.49, 2.49, 2.49, 2.49, 2.51, 2.51], "Co": [2.63, 2.64, 2.65, 2.65]}, "next_atom_beyond_those_A": 4.4, "Voronoi_volume_A3": 11.7, "from_the_nearest_Co_site_A": 2.65, "Bader_charge_e": 0.85}, "emptiest_Co_site_before_it_was_emptied": {"neighbours_A": {"Si": [2.3, 2.3, 2.3, 2.3, 2.3, 2.3, 2.3, 2.3]}, "next_atom_beyond_those_A": 3.76, "Voronoi_volume_A3": 10.6}, "nearest_atom_to_that_site_now_A": 2.29, "Ta_to_that_A": 2.65, "over_the_lowest_form_eV": {"r²SCAN": 0.46}}, {"form": "D", "Ta": {"neighbours_A": {"Si": [2.41, 2.41, 2.46, 2.47, 2.68, 2.76, 2.76, 2.82]}, "next_atom_beyond_those_A": 3.04, "Voronoi_volume_A3": 14.9, "from_the_nearest_Co_site_A": 0.83, "Bader_charge_e": 0.77}, "emptiest_Co_site_before_it_was_emptied": {"neighbours_A": {"Si": [2.3, 2.3, 2.3, 2.3, 2.3, 2.3, 2.3, 2.3]}, "next_atom_beyond_those_A": 3.76, "Voronoi_volume_A3": 10.6}, "nearest_atom_to_that_site_now_A": 1.67, "Ta_to_that_A": 3.72, "over_the_lowest_form_eV": {"r²SCAN": 0.48}}, {"form": "E", "Ta": {"neighbours_A": {"Si": [2.46, 2.47, 2.51, 2.53, 2.54, 2.56, 2.57, 2.6, 2.77], "Co": [2.61, 2.62, 2.71, 2.71, 2.81]}, "next_atom_beyond_those_A": 4.23, "Voronoi_volume_A3": 11.7, "from_the_nearest_Co_site_A": 2.49, "Bader_charge_e": 1.01}, "antisites": ["Co on Si, 2.3 Å from the empty site", "Si on Co, 3.8 Å from the empty site"], "atoms_between_sites": ["Ta"], "element_of_the_empty_site": "Co", "emptiest_Co_site_before_it_was_emptied": {"neighbours_A": {"Si": [2.3, 2.3, 2.3, 2.3, 2.3, 2.3, 2.3, 2.3]}, "next_atom_beyond_those_A": 3.76, "Voronoi_volume_A3": 10.6}, "nearest_atom_to_that_site_now_A": 0.1, "Ta_to_that_A": 2.49, "host_atoms_well_off_their_sites": 2, "over_the_lowest_form_eV": {"r²SCAN": 1.69}}], "main_hops": [{"hop": 1, "between_forms": ["D", "C"], "atoms_that_move_A": [["Ta", 2.68]], "Ta_at_the_top": {"neighbours_A": {"Si": [2.36, 2.36, 2.37, 2.37]}, "next_atom_beyond_those_A": 2.8, "Voronoi_volume_A3": 14.7, "Bader_charge_e": 0.77}, "top_over_its_two_ends_eV": {"r²SCAN": [1.79, 1.81]}, "top_over_the_lowest_form_eV": {"r²SCAN": 2.27}}, {"hop": 2, "between_forms": ["E", "B"], "atoms_that_move_A": [["Co", 2.19], ["Si", 2.16]], "Co_at_the_top": {"neighbours_A": {"Si": [2.22, 2.24, 2.26, 2.36, 2.75], "Co": [2.65]}, "next_atom_beyond_those_A": 3.12, "Voronoi_volume_A3": 14.8, "Bader_charge_e": -0.47}, "top_over_its_two_ends_eV": {"r²SCAN": [0.88, 2.14]}, "top_over_the_lowest_form_eV": {"r²SCAN": 2.57}}], "lowest_route_in_any_direction": {"hops_in_a_repeat": 20, "repeat_A": 3.76, "highest_hop": 2, "migration_barrier_eV": {"r²SCAN": 2.57, "PBEsol": 2.33, "RPBE": 2.09}}}], "at_the_boundary": [{"defect": "Ta in place of Co, with one Co vacancy", "searched": {"PET-MAD": {"starts": 666, "forms": 640, "paths": 581}, "r²SCAN": {"forms": 97, "paths": 47, "further_tops_looked_at": 28}}, "forms": [{"form": "A", "Ta": {"height_A": 0.75, "neighbours_A": {"Co": [2.51, 2.72, 2.87, 3.1], "Si": [2.54, 2.58, 2.62, 2.64, 2.69, 2.73, 2.81, 2.81, 3.05]}, "next_atom_beyond_those_A": 3.19, "Voronoi_volume_A3": 14.5, "from_the_nearest_Co_site_A": 2.41, "Bader_charge_e": 1.23}, "antisites": ["Si on Co, 2.2 Å from the empty site", "Si on Co, 2.3 Å from the empty site"], "atoms_between_sites": ["Co", "Si", "Ta"], "element_of_the_empty_site": "Si", "emptiest_Co_site_before_it_was_emptied": {"height_A": 0.45, "neighbours_A": {"Si": [2.23, 2.28, 2.3, 2.33, 2.34, 2.37], "Co": [2.64]}, "next_atom_beyond_those_A": 2.96, "Voronoi_volume_A3": 12.8}, "nearest_atom_to_that_site_now_A": 1.65, "Ta_to_that_A": 4.25, "host_atoms_well_off_their_sites": 3, "over_the_lowest_form_eV": {"r²SCAN": 0.0}}, {"form": "B", "Ta": {"height_A": 0.72, "neighbours_A": {"Co": [2.54, 2.7, 2.71, 2.96, 3.03], "Si": [2.55, 2.62, 2.64, 2.65, 2.72, 2.78, 2.79, 3.0]}, "next_atom_beyond_those_A": 3.18, "Voronoi_volume_A3": 14.6, "from_the_nearest_Co_site_A": 2.37, "Bader_charge_e": 1.23}, "antisites": ["Si on Co, 4.2 Å from the empty site"], "atoms_between_sites": ["Ta"], "element_of_the_empty_site": "Co", "emptiest_Co_site_before_it_was_emptied": {"height_A": 0.45, "neighbours_A": {"Si": [2.23, 2.28, 2.3, 2.33, 2.34, 2.37], "Co": [2.64]}, "next_atom_beyond_those_A": 2.96, "Voronoi_volume_A3": 12.8}, "nearest_atom_to_that_site_now_A": 1.73, "Ta_to_that_A": 4.24, "host_atoms_well_off_their_sites": 1, "over_the_lowest_form_eV": {"r²SCAN": 0.09}}, {"form": "C", "Ta": {"height_A": 1.46, "neighbours_A": {"Si": [2.53, 2.55, 2.57, 2.58, 2.59, 2.59, 2.63, 2.85, 2.89], "Co": [2.74, 2.77, 2.99, 3.02]}, "next_atom_beyond_those_A": 3.41, "Voronoi_volume_A3": 13.9, "from_the_nearest_Co_site_A": 1.17, "Bader_charge_e": 1.03}, "emptiest_Co_site_before_it_was_emptied": {"height_A": 1.12, "neighbours_A": {"Si": [2.18, 2.29, 2.32, 2.33, 2.34, 2.35, 2.38], "Co": [2.64]}, "next_atom_beyond_those_A": 3.4, "Voronoi_volume_A3": 11.1}, "nearest_atom_to_that_site_now_A": 0.73, "Ta_to_that_A": 1.99, "host_atoms_well_off_their_sites": 1, "over_the_lowest_form_eV": {"r²SCAN": 2.09}}, {"form": "D", "Ta": {"height_A": 1.37, "neighbours_A": {"Si": [2.56, 2.57, 2.57, 2.59, 2.61, 2.64, 2.64, 2.89, 2.91], "Co": [2.78, 2.84, 2.96, 2.99, 3.03]}, "next_atom_beyond_those_A": 3.73, "Voronoi_volume_A3": 14.2, "from_the_nearest_Co_site_A": 2.01, "Bader_charge_e": 1.1}, "emptiest_Co_site_before_it_was_emptied": {"height_A": 1.96, "neighbours_A": {"Si": [2.29, 2.29, 2.3, 2.33, 2.34, 2.36, 2.4, 2.52], "Co": [2.97]}, "next_atom_beyond_those_A": 3.55, "Voronoi_volume_A3": 11.2}, "nearest_atom_to_that_site_now_A": 2.1, "Ta_to_that_A": 4.23, "host_atoms_well_off_their_sites": 1, "over_the_lowest_form_eV": {"r²SCAN": 2.75}}, {"form": "E", "Ta": {"height_A": 0.0, "neighbours_A": {"Co": [2.48, 2.53, 2.57, 2.6], "Si": [2.53, 2.53, 2.65, 2.76, 2.82, 2.93, 2.93]}, "next_atom_beyond_those_A": 3.79, "Voronoi_volume_A3": 14.7, "from_the_nearest_Co_site_A": 0.26, "Bader_charge_e": 1.21}, "emptiest_Co_site_before_it_was_emptied": {"height_A": 0.03, "neighbours_A": {"Si": [2.31, 2.33, 2.38, 2.46, 2.47, 2.52, 2.55, 2.59, 2.62]}, "next_atom_beyond_those_A": 3.59, "Voronoi_volume_A3": 12.7}, "nearest_atom_to_that_site_now_A": 1.89, "Ta_to_that_A": 4.38, "host_atoms_well_off_their_sites": 1, "over_the_lowest_form_eV": {"r²SCAN": 2.78}}, {"form": "F", "Ta": {"height_A": 1.43, "neighbours_A": {"Si": [2.48, 2.5, 2.63, 2.66, 2.7, 2.74, 2.76, 2.82, 3.03, 3.04], "Co": [2.53, 2.75, 2.82, 3.13]}, "next_atom_beyond_those_A": 3.93, "Voronoi_volume_A3": 14.1, "from_the_nearest_Co_site_A": 1.01, "Bader_charge_e": 1.11}, "emptiest_Co_site_before_it_was_emptied": {"height_A": 1.96, "neighbours_A": {"Si": [2.29, 2.29, 2.3, 2.33, 2.34, 2.36, 2.4, 2.52], "Co": [2.97]}, "next_atom_beyond_those_A": 3.55, "Voronoi_volume_A3": 11.2}, "nearest_atom_to_that_site_now_A": 2.22, "Ta_to_that_A": 2.61, "host_atoms_well_off_their_sites": 1, "over_the_lowest_form_eV": {"r²SCAN": 2.84}}, {"form": "G", "Ta": {"height_A": 1.49, "neighbours_A": {"Si": [2.51, 2.55, 2.55, 2.56, 2.56, 2.61, 2.82, 2.87, 3.15], "Co": [2.77, 2.91, 2.94, 2.95]}, "next_atom_beyond_those_A": 3.53, "Voronoi_volume_A3": 14.5, "from_the_nearest_Co_site_A": 1.26, "Bader_charge_e": 1.03}, "emptiest_Co_site_before_it_was_emptied": {"height_A": 2.04, "neighbours_A": {"Si": [2.25, 2.26, 2.26, 2.27, 2.33, 2.36, 2.39], "Co": [2.56]}, "next_atom_beyond_those_A": 2.96, "Voronoi_volume_A3": 10.9}, "nearest_atom_to_that_site_now_A": 1.91, "Ta_to_that_A": 2.57, "host_atoms_well_off_their_sites": 1, "over_the_lowest_form_eV": {"r²SCAN": 3.38}}, {"form": "H", "Ta": {"height_A": 0.91, "neighbours_A": {"Si": [2.46, 2.49, 2.52, 2.54, 2.57, 2.62], "Co": [2.7, 2.73, 2.77, 2.87]}, "next_atom_beyond_those_A": 3.2, "Voronoi_volume_A3": 15.8, "from_the_nearest_Co_site_A": 2.28, "moment_muB": -0.03}, "emptiest_Co_site_before_it_was_emptied": {"height_A": 0.03, "neighbours_A": {"Si": [2.31, 2.33, 2.38, 2.46, 2.47, 2.52, 2.55, 2.59, 2.62]}, "next_atom_beyond_those_A": 3.59, "Voronoi_volume_A3": 12.7}, "nearest_atom_to_that_site_now_A": 2.22, "Ta_to_that_A": 2.88, "host_atoms_well_off_their_sites": 2, "over_the_lowest_form_eV": {"r²SCAN": 4.2}}], "main_hops": [{"hop": 1, "between_forms": ["F", "D"], "atoms_that_move_A": [["Ta", 2.87], ["Si", 0.99]], "Ta_at_the_top": {"height_A": 0.41, "neighbours_A": {"Co": [2.54, 2.94], "Si": [2.55, 2.61, 2.61, 2.62, 2.64, 2.72, 2.98, 3.07]}, "next_atom_beyond_those_A": 3.27, "Voronoi_volume_A3": 16.2, "Bader_charge_e": 1.08}, "top_over_its_two_ends_eV": {"r²SCAN": [1.14, 1.22]}, "top_over_the_lowest_form_eV": {"r²SCAN": 3.98}}, {"hop": 2, "between_forms": ["G", "C"], "atoms_that_move_A": [["Co", 3.44], ["Si", 1.56]], "Co_at_the_top": {"height_A": 1.49, "neighbours_A": {"Si": [2.15, 2.16, 2.19, 2.24], "Co": [2.44, 2.65]}, "next_atom_beyond_those_A": 2.77, "Voronoi_volume_A3": 12.6, "Bader_charge_e": -0.67, "moment_muB": 0.55}, "top_over_its_two_ends_eV": {"r²SCAN": [1.11, 2.39]}, "top_over_the_lowest_form_eV": {"r²SCAN": 4.48}}, {"hop": 3, "between_forms": ["E", "H"], "atoms_that_move_A": [["Ta", 2.18], ["Co", 1.37], ["Si", 1.16]], "Ta_at_the_top": {"height_A": 0.39, "neighbours_A": {"Co": [2.42, 2.53, 2.59, 2.63], "Si": [2.45, 2.49, 2.7]}, "next_atom_beyond_those_A": 3.12, "Voronoi_volume_A3": 16.2}, "top_over_its_two_ends_eV": {"r²SCAN": [2.16, 0.74]}, "top_over_the_lowest_form_eV": {"r²SCAN": 4.94}}], "lowest_route_along_[001]": {"hops_in_a_repeat": 35, "repeat_A": {"[001]": 10.63, "[1-30]": 0.0}, "highest_hop": 2, "migration_barrier_eV": {"r²SCAN": 4.48, "PBEsol": 4.0, "RPBE": 3.8}}, "lowest_route_along_[1-30]": {"hops_in_a_repeat": 35, "repeat_A": {"[001]": 0.0, "[1-30]": 8.4}, "highest_hop": 3, "migration_barrier_eV": {"r²SCAN": 4.94, "PBEsol": 4.58, "RPBE": 4.34}}}], "result": {"in the perfect crystal": {"migration_barrier_eV": {"r²SCAN": 2.57, "PBEsol": 2.33, "RPBE": 2.09}}, "along [001]": {"migration_barrier_eV": {"r²SCAN": 4.48, "PBEsol": 4.0, "RPBE": 3.8}}, "along [1-30]": {"migration_barrier_eV": {"r²SCAN": 4.94, "PBEsol": 4.58, "RPBE": 4.34}}, "segregation_energy_eV_negative_if_bound": {"r²SCAN": -4.24, "PBEsol": -3.76, "RPBE": -3.49}, "easiest_top_over_the_lowest_state_in_the_perfect_crystal_eV": {"r²SCAN": 0.25, "PBEsol": 0.24, "RPBE": 0.31}, "easiest_direction_less_the_perfect_crystal_eV": {"r²SCAN": 1.91, "PBEsol": 1.67, "RPBE": 1.71}, "agreement": "The methods agree on the sign. In r²SCAN, PBEsol and RPBE the migration barrier is higher along the boundary. They span 0.24 eV, or 13% of the largest.", "with_the_segregation_energy_counted": {"about": "That difference plus the segregation energy is the change in the activation energy of the flux that this defect carries, while it's dilute and in equilibrium with the perfect crystal. A strongly bound one soon fills its sites, and then gains less. Another defect may carry more.", "easiest_direction_less_the_perfect_crystal_eV": {"r²SCAN": -2.33, "PBEsol": -2.09, "RPBE": -1.78}, "agreement": "The methods agree on the sign. In r²SCAN, PBEsol and RPBE that flux has a lower activation energy along the boundary. They span 0.55 eV, or 24% of the largest."}, "log10_rates": {"about": "The common logarithm of (kT/h) exp(−E/kT), per second, with that migration barrier as E. The prefactor is assumed, and entropies and correlation are left out, so it may be off by a few powers of ten. It's for a defect that is already there.", "at_100_C": {"easiest direction": {"r²SCAN": -47.6, "PBEsol": -41.1, "RPBE": -38.4, "spread": 9.2}, "perfect crystal": {"r²SCAN": -21.8, "PBEsol": -18.6, "RPBE": -15.3, "spread": 6.5}}, "at_400_C": {"easiest direction": {"r²SCAN": -20.4, "PBEsol": -16.8, "RPBE": -15.3, "spread": 5.1}, "perfect crystal": {"r²SCAN": -6.1, "PBEsol": -4.3, "RPBE": -2.5, "spread": 3.6}}}}, "structures": {"of": "Ta in place of Co, with one Co vacancy, at the boundary, relaxed in r²SCAN", "cell_A": [[10.6311, 0.0, 0.0], [0.0, 8.4046, 0.0], [0.0, 0.0, 24.8159]], "boundary_at_z_A": 12.41, "symbols": "Si Si Si Si Si Si Si Si Si Si Si Si Si Si Si Si Si Si Si Si Co Co Co Co Co Co Co Co Co Co Si Si Si Si Si Si Si Si Si Si Si Si Si Si Si Si Si Si Si Si Si Si Si Si Si Si Si Si Si Si Si Si Si Si Si Si Si Si Si Si Si Si Si Si Si Si Si Si Si Si Si Si Si Si Si Si Si Si Si Si Si Si Si Si Si Si Si Si Si Si Si Si Si Si Si Si Si Si Si Si Si Si Si Si Si Si Si Si Si Si Si Si Si Si Si Si Co Co Co Co Co Co Co Co Co Co Co Co Co Co Co Co Co Co Co Co Co Co Co Co Co Co Co Co Co Co Co Co Co Co Co Co Co Co Co Co Co Co Co Co Co Co Ta", "lowest_form_A": [[3.66, 7.07, 0.01], [0.06, 6.96, 0.96], [9.3, 2.71, 1.14], [1.3, 2.67, 1.15], [3.94, 2.69, 1.15], [6.72, 2.5, 1.17], [1.42, 0.26, 1.95], [9.24, 0.24, 1.96], [4.04, 0.05, 1.97], [6.64, 0.03, 1.98], [1.36, 8.12, 22.98], [9.35, 8.11, 22.99], [9.25, 2.19, 23.51], [1.4, 2.17, 23.52], [6.73, 2.35, 23.58], [3.94, 2.54, 23.59], [6.38, 4.64, 24.62], [8.87, 5.31, 24.75], [1.8, 5.15, 24.79], [7.25, 7.15, 24.79], [2.72, 0.79, 0.03], [8.02, 0.85, 0.06], [5.47, 6.51, 1.22], [7.83, 4.4, 1.83], [2.63, 4.32, 1.97], [8.08, 4.06, 22.85], [5.45, 6.57, 23.54], [0.08, 6.29, 23.7], [10.61, 3.74, 24.37], [4.04, 4.79, 24.64], [9.26, 6.01, 2.78], [1.36, 6.01, 2.82], [3.97, 5.98, 2.88], [6.69, 6.02, 3.0], [9.25, 3.55, 3.62], [6.62, 3.5, 3.66], [1.32, 3.53, 3.66], [3.99, 3.49, 3.67], [1.31, 1.01, 4.51], [3.99, 1.01, 4.51], [6.64, 1.01, 4.5], [9.32, 1.02, 4.53], [1.3, 6.92, 5.33], [3.99, 6.92, 5.34], [9.32, 6.92, 5.37], [6.65, 6.91, 5.38], [1.31, 4.4, 6.17], [9.3, 4.4, 6.19], [3.94, 4.38, 6.18], [6.68, 4.39, 6.21], [9.3, 1.89, 7.09], [1.32, 1.88, 7.07], [3.97, 1.86, 7.05], [6.68, 1.86, 7.06], [1.31, 7.78, 7.92], [9.31, 7.79, 7.95], [3.99, 7.78, 7.87], [6.66, 7.8, 7.92], [9.28, 5.26, 8.73], [1.32, 5.29, 8.67], [6.63, 5.26, 8.66], [4.01, 5.3, 8.61], [9.32, 2.75, 9.62], [3.97, 2.75, 9.48], [1.36, 2.77, 9.54], [6.61, 2.73, 9.54], [3.96, 0.33, 10.52], [6.69, 0.34, 10.63], [9.31, 0.31, 10.67], [1.36, 0.31, 10.59], [1.37, 6.11, 11.15], [9.29, 6.07, 11.2], [3.81, 6.32, 11.08], [6.87, 6.35, 11.09], [3.72, 3.54, 12.16], [1.4, 3.77, 12.05], [9.24, 3.66, 12.15], [5.35, 1.39, 13.37], [6.86, 3.34, 12.36], [10.5, 1.44, 13.39], [1.35, 5.72, 13.57], [9.25, 5.74, 13.58], [6.64, 5.69, 13.49], [4.04, 5.68, 13.49], [9.23, 8.15, 14.42], [1.27, 8.06, 14.41], [6.72, 8.13, 14.35], [3.97, 8.03, 14.37], [1.3, 2.42, 15.28], [9.27, 2.35, 15.27], [6.67, 2.36, 15.23], [4.0, 2.42, 15.26], [1.35, 4.84, 16.06], [3.96, 4.86, 16.02], [9.26, 4.82, 16.06], [6.68, 4.83, 16.02], [9.3, 7.36, 16.91], [6.61, 7.37, 16.9], [4.0, 7.39, 16.89], [1.34, 7.38, 16.89], [9.29, 1.49, 17.75], [6.63, 1.5, 17.76], [1.35, 1.48, 17.72], [3.98, 1.49, 17.71], [9.29, 4.01, 18.56], [1.34, 4.02, 18.57], [6.62, 4.03, 18.58], [4.0, 4.03, 18.58], [1.35, 6.54, 19.43], [9.29, 6.55, 19.41], [6.65, 6.56, 19.44], [3.98, 6.54, 19.46], [9.32, 0.66, 20.22], [1.34, 0.64, 20.24], [6.62, 0.69, 20.28], [4.01, 0.69, 20.3], [1.29, 3.14, 21.05], [9.32, 3.16, 21.08], [3.92, 3.22, 21.09], [6.7, 3.22, 21.12], [1.32, 5.73, 21.85], [6.72, 5.69, 21.89], [9.33, 5.72, 21.91], [3.97, 5.64, 22.04], [6.66, 8.31, 22.75], [4.03, 8.31, 22.78], [5.32, 1.78, 2.72], [10.61, 1.86, 2.81], [2.65, 7.74, 3.63], [8.01, 7.74, 3.68], [10.6, 5.22, 4.46], [5.31, 5.18, 4.56], [7.98, 2.7, 5.34], [2.64, 2.68, 5.35], [10.62, 0.2, 6.22], [5.33, 0.2, 6.2], [2.64, 6.12, 7.0], [7.99, 6.11, 7.05], [-0.01, 3.6, 7.91], [5.32, 3.56, 7.84], [2.65, 1.01, 8.77], [7.99, 1.04, 8.85], [-0.01, 6.98, 9.69], [5.33, 6.99, 9.63], [7.86, 4.39, 10.41], [2.75, 4.5, 10.3], [5.24, 2.08, 11.33], [10.73, 2.11, 11.37], [5.38, 4.85, 11.65], [8.05, 7.51, 12.53], [2.6, 7.43, 12.54], [2.64, 3.98, 14.2], [8.01, 3.94, 14.22], [5.33, 6.49, 15.16], [-0.02, 6.47, 15.19], [7.95, 0.64, 16.07], [2.66, 0.68, 15.91], [-0.0, 3.16, 16.9], [5.32, 3.18, 16.87], [2.68, 5.71, 17.72], [7.95, 5.69, 17.72], [0.02, 8.22, 18.54], [5.3, 8.23, 18.59], [7.96, 2.35, 19.43], [2.66, 2.32, 19.4], [10.62, 4.85, 20.22], [5.31, 4.86, 20.31], [8.02, 7.45, 21.15], [2.67, 7.42, 21.17], [10.63, 1.36, 21.96], [5.31, 1.62, 22.04], [2.46, 4.03, 22.77], [2.55, 1.46, 13.16]], "top_of_the_easiest_route_A": [[3.66, 7.07, 0.01], [0.06, 6.96, 0.96], [9.3, 2.71, 1.14], [1.3, 2.67, 1.15], [3.94, 2.69, 1.15], [6.72, 2.5, 1.17], [1.42, 0.26, 1.95], [9.24, 0.24, 1.96], [4.04, 0.05, 1.97], [6.64, 0.03, 1.98], [1.36, 8.12, 22.98], [9.35, 8.11, 22.99], [9.25, 2.19, 23.51], [1.4, 2.17, 23.52], [6.73, 2.35, 23.58], [3.94, 2.54, 23.59], [6.38, 4.64, 24.62], [8.87, 5.31, 24.75], [1.8, 5.15, 24.79], [7.25, 7.15, 24.79], [2.72, 0.79, 0.03], [8.02, 0.85, 0.06], [5.47, 6.51, 1.22], [7.83, 4.4, 1.83], [2.63, 4.32, 1.97], [8.08, 4.06, 22.85], [5.45, 6.57, 23.54], [0.08, 6.29, 23.7], [10.61, 3.74, 24.37], [4.04, 4.79, 24.64], [9.27, 5.98, 2.78], [1.35, 5.98, 2.82], [3.96, 5.96, 2.85], [6.69, 6.0, 2.99], [9.24, 3.51, 3.6], [6.63, 3.45, 3.65], [1.34, 3.48, 3.65], [3.97, 3.44, 3.66], [1.3, 0.94, 4.5], [4.0, 0.94, 4.5], [6.62, 0.94, 4.49], [9.34, 0.95, 4.5], [1.33, 6.83, 5.32], [3.97, 6.83, 5.31], [9.3, 6.82, 5.36], [6.65, 6.82, 5.36], [1.32, 4.3, 6.14], [9.32, 4.28, 6.14], [3.95, 4.29, 6.14], [6.64, 4.28, 6.13], [9.29, 1.75, 6.99], [1.34, 1.74, 7.0], [3.94, 1.72, 7.02], [6.68, 1.72, 7.0], [1.27, 7.58, 7.89], [9.31, 7.62, 7.89], [4.01, 7.6, 7.87], [6.64, 7.63, 7.89], [9.28, 5.09, 8.61], [1.42, 5.1, 8.66], [6.61, 5.08, 8.61], [3.97, 5.08, 8.67], [9.45, 2.44, 9.36], [3.98, 2.56, 9.44], [1.44, 2.54, 9.48], [6.48, 2.57, 9.36], [4.02, 0.02, 10.35], [6.62, -0.04, 10.42], [9.32, 0.03, 10.58], [1.24, 0.01, 10.47], [1.49, 6.04, 11.13], [9.0, 6.04, 11.11], [3.95, 5.99, 11.19], [6.7, 5.54, 11.12], [4.31, 3.8, 12.44], [1.95, 3.15, 12.48], [8.84, 3.43, 12.77], [3.43, 1.26, 12.35], [7.04, 1.23, 12.43], [10.64, 1.8, 13.2], [1.32, 5.82, 13.53], [9.24, 5.89, 13.59], [6.64, 5.82, 13.6], [3.91, 6.01, 13.6], [9.25, 8.37, 14.28], [1.37, 8.35, 14.27], [6.61, 8.39, 14.42], [3.98, 8.43, 14.4], [1.36, 2.55, 15.19], [9.28, 2.55, 15.23], [6.63, 2.56, 15.26], [3.97, 2.53, 15.34], [1.36, 5.03, 16.05], [4.0, 5.02, 16.1], [9.32, 5.06, 16.13], [6.6, 5.06, 16.16], [9.31, 7.52, 16.88], [6.65, 7.55, 16.91], [3.97, 7.54, 16.92], [1.32, 7.5, 16.88], [9.32, 1.64, 17.73], [6.65, 1.63, 17.73], [1.32, 1.63, 17.74], [3.97, 1.62, 17.73], [9.28, 4.13, 18.56], [1.35, 4.13, 18.57], [6.66, 4.17, 18.62], [3.97, 4.15, 18.63], [1.33, 6.64, 19.44], [9.32, 6.66, 19.44], [6.64, 6.67, 19.48], [4.0, 6.66, 19.47], [9.3, 0.75, 20.22], [1.36, 0.72, 20.24], [6.65, 0.77, 20.28], [4.0, 0.77, 20.3], [1.27, 3.19, 21.07], [9.34, 3.21, 21.09], [3.93, 3.28, 21.11], [6.68, 3.28, 21.12], [1.33, 5.77, 21.85], [6.75, 5.74, 21.9], [9.32, 5.75, 21.92], [3.94, 5.69, 22.06], [6.65, 8.33, 22.76], [4.03, 8.34, 22.79], [5.32, 1.76, 2.72], [10.61, 1.84, 2.8], [2.65, 7.7, 3.62], [8.01, 7.7, 3.68], [10.6, 5.15, 4.45], [5.3, 5.12, 4.51], [7.98, 2.61, 5.31], [2.64, 2.6, 5.33], [10.62, 0.08, 6.2], [5.32, 0.08, 6.2], [2.66, 5.97, 7.01], [7.96, 5.94, 7.04], [0.03, 3.47, 7.9], [5.29, 3.43, 7.76], [2.6, 0.81, 8.75], [8.02, 0.88, 8.84], [-0.05, 6.61, 9.6], [5.34, 6.68, 9.62], [2.7, 4.2, 10.43], [5.3, 1.81, 11.14], [7.97, 2.52, 10.92], [6.53, 3.68, 12.51], [7.98, 7.57, 12.48], [2.58, 7.59, 12.38], [5.24, 1.78, 13.62], [2.73, 4.21, 14.33], [7.96, 4.27, 14.54], [5.29, 6.73, 15.18], [0.01, 6.72, 15.12], [8.02, 0.81, 16.0], [2.59, 0.8, 16.01], [0.02, 3.34, 16.86], [5.3, 3.34, 16.97], [2.67, 5.85, 17.75], [7.97, 5.88, 17.78], [0.01, 8.33, 18.56], [5.32, 8.35, 18.6], [7.97, 2.44, 19.43], [2.66, 2.43, 19.42], [10.62, 4.92, 20.23], [5.31, 4.95, 20.34], [8.03, 7.51, 21.16], [2.67, 7.48, 21.18], [10.63, 1.38, 21.96], [5.32, 1.65, 22.03], [2.46, 4.05, 22.78], [-0.04, 3.99, 11.04]]}, "notes_on_the_results": {"doubts": ["For Ta in place of Co, with one Co vacancy, at the boundary: its lowest form has an atom on another element's site, and might come apart. Such forms weren't sought systematically, so other cells may have one that was missed. In r²SCAN, at the relaxations' settings, it lies 1.10 eV under the lowest relaxed form with none, from which its barriers would be that much lower. The relaxed hops of its routes don't pass that form, so its barriers assume equilibrium between the forms, and leaving it may take more.", "For Ta in place of Co, with one Co vacancy, at the boundary: its route along [001] passes a form with an atom on another element's site, and such routes weren't sought systematically.", "For Ta in place of Co, with one Co vacancy, at the boundary: its route along [1-30] passes a form with an atom on another element's site, and such routes weren't sought systematically.", "For Ta in place of Co, with one Co vacancy, in the perfect crystal: its route in any direction passes a form with an atom on another element's site, and such routes weren't sought systematically."]}, "run_times": ["search for forms and paths on the learned potential PET-MAD, 2 runs (173 atoms): 115 to 14,753 s each on 16 vCPUs (AMD EPYC, Intel Xeon).", "r²SCAN relaxations of forms, paths and saddles in the DFT code, 28 runs (173 atoms): 25 to 305 s each on one H100.", "force constants on the learned potential PET-MAD, from which DFT's optimiser starts, 25 runs (173 atoms): 61 to 651 s each on 8 vCPUs (AMD EPYC, AMD EPYC 9755, Intel Xeon).", "search for forms and paths on the learned potential PET-MAD, 19 runs (95 to 173 atoms): 3 to 4,922 s each on 8 vCPUs (AMD EPYC, Intel Xeon).", "r²SCAN single point, with a search for lower electronic states, in the DFT code, 13 runs (173 to 324 atoms): 44 to 93 s each on one H100.", "PBEsol stresses of the perfect crystal, for its lattice, in the DFT code (3 atoms): 6 s on 16 vCPUs (AMD EPYC).", "PBEsol single point, with a search for lower electronic states, in the DFT code, 3 runs (173 atoms): 26 to 38 s each on one H100.", "RPBE stresses of the perfect crystal, for its lattice, in the DFT code (3 atoms): 6 s on 16 vCPUs (AMD EPYC).", "RPBE single point, with a search for lower electronic states, in the DFT code, 3 runs (173 atoms): 29 to 32 s each on one H100.", "r²SCAN single point, with a search for lower electronic states, in the DFT code (174 atoms): 42 s on one H200.", "PBEsol single point, with a search for lower electronic states, in the DFT code (174 atoms): 25 s on one H200.", "RPBE single point, with a search for lower electronic states, in the DFT code (174 atoms): 19 s on one H200.", "r²SCAN relaxations of forms, paths and saddles in the DFT code, 13 runs (95 atoms): 176 to 1,492 s each on 8 vCPUs (AMD EPYC 9755).", "r²SCAN single point, with a search for lower electronic states, in the DFT code, 9 runs (95 to 96 atoms): 340 to 836 s each on 8 vCPUs (AMD EPYC, AMD EPYC 9755).", "PBEsol single point, with a search for lower electronic states, in the DFT code, 3 runs (95 to 96 atoms): 149 to 227 s each on 8 vCPUs (AMD EPYC, AMD EPYC 9755).", "RPBE single point, with a search for lower electronic states, in the DFT code, 3 runs (95 to 96 atoms): 137 to 432 s each on 8 vCPUs (AMD EPYC, AMD EPYC 9755).", "r²SCAN relaxation (95 atoms): 101 s on 8 vCPUs (AMD EPYC 9755).", "r²SCAN relaxation (323 atoms): 13 s on one H100."]}